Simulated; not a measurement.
{"formula": "Rb3NaW2O8", "space_group": "P-3m1", "property": "electric field gradients and quadrupole couplings", "method": {"name": "r²SCAN", "program": "dft", "known_error": "In our tests on 74 crystals, 83 quadrupole couplings of various elements lay typically 10% from the measured ones, and within 25% four times in five, though small ones can be far off."}, "notes": ["The gradients are for atoms at rest. Vzz is the tensor's principal value of largest size. A coupling is the size of eQVzz/h, for the isotope's tabulated quadrupole moment Q (Stone, IAEA, INDC(NDS)-0833, 2021). A site's number counts its element's sites in the structure's order.", "Spin–orbit coupling is left out, which can move the gradients at and beside W. In our tests it moved some heavy elements' by next to nothing, and Bi's in Bi₂Se₃ by over half.", "We haven't compared a gradient at W with measurement, so the known error doesn't cover it.", "The remaining notes are on the crystal's structure and ground state.", "In a wide-gap oxide of Ti, V, Nb, Ta, Mo or W, the gap in r²SCAN is typically 0 to 15% below the measured edge of absorption, by our tests."], "caution": "Some of these results are doubtful; see the notes after them.", "structure": {"cell": {"a": 6.148, "c": 7.902}, "sites": [["Rb", "1a", 0, 0, 0], ["Rb", "2d", "1/3", "2/3", 0.3422], ["Na", "1b", 0, 0, 0.5], ["W", "2d", "1/3", "2/3", 0.7778], ["O", "2d", "1/3", "2/3", 0.0018], ["O", "6i", 0.1771, 0.8229, 0.6958]], "relaxed_in": "r²SCAN", "starting_structure": "a calculated one from the Materials Project"}, "values": {"sites": {"Rb1": {"Vzz_1e21_V_per_m2": -5.82, "asymmetry": 0.0, "isotope": "87Rb", "quadrupole_coupling_size_MHz": 18.8, "highest_NQR_line_MHz": 9.4}, "Rb2": {"Vzz_1e21_V_per_m2": -0.96, "asymmetry": 0.0, "isotope": "87Rb", "quadrupole_coupling_size_MHz": 3.1, "highest_NQR_line_MHz": 1.55}, "Na": {"Vzz_1e21_V_per_m2": -0.64, "asymmetry": 0.0, "Vzz_axis": "along c", "isotope": "23Na", "quadrupole_coupling_size_MHz": 1.62, "highest_NQR_line_MHz": 0.809}, "W": {"Vzz_1e21_V_per_m2": -10.1, "asymmetry": 0.0}, "O1": {"Vzz_1e21_V_per_m2": 0.27, "asymmetry": 0.0, "isotope": "17O", "quadrupole_coupling_size_MHz": 0.169, "highest_NQR_line_MHz": 0.051}, "O2": {"Vzz_1e21_V_per_m2": 1.07, "asymmetry": 0.83, "isotope": "17O", "quadrupole_coupling_size_MHz": 0.665, "highest_NQR_line_MHz": 0.181}}}, "ground_state": {"method": "r²SCAN", "program": "dft", "energy_above_hull_meV_per_atom": 1, "magnetic_order": "none"}, "notes_on_the_results": {"notes": ["Where the asymmetry is near 1, Vzz's sign and axis say little."]}, "run_times": {"this_property": ["r²SCAN single point with electric field gradients (14 atoms, 144 k-points): 20 s on 4 vCPUs (Intel Xeon)."]}}